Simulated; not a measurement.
{"formula": "CaZn2Ga4", "space_group": "C2/m", "property": "relaxed structure and formation energy", "method": {"name": "r²SCAN", "program": "dft", "known_error": "On alloys and other crystals with few anions or none in our tests, it missed measured formation enthalpies by 0.05 eV per atom and volumes by 1.5% on average. Its competing phases and elements may have used any of our builds. Put on one zero, their energies agreed within 0.13 meV per atom in nine of ten, but about one magnetic run in fifty ended in another state."}, "notes": ["A learned potential took the relaxation's first steps, and DFT finished it. No distortion of lower symmetry was looked for, except any that an order of spins or orbitals brings, so the crystal may be unstable against one.", "The hull is built from a list of measured and predicted phases of these elements, in the same method. Most of those were relaxed by a learned potential and then loosely by DFT, which in a few left the potential's cell as it was.", "The states at the Fermi level are averaged over about 0.1 eV.", "The formation energy is relative to fcc Ca, hcp Zn and α-Ga.", "Our list of phases has no other structure of this formula, so none was compared."], "values": {"formation_energy_eV_per_atom": -0.229, "energy_above_hull_meV_per_atom": 90, "cohesive_energy_eV_per_atom": 2.57, "band_gap_eV": 0.0, "states_at_fermi_level_per_eV_per_atom": 0.19, "unenhanced_sommerfeld_coefficient_mJ_per_K2_per_mol_of_atoms": 0.44, "density_g_per_cm3": 5.78, "volume_Å3_per_atom": 18.47, "magnetic_order": "none", "dimensions_of_bonding": 3, "is_polar": false, "nearest_neighbours_Å": {"Zn–Zn": 2.42, "Ga–Ga": 2.54, "Ca–Ga": 3.14}, "neighbours": {"Ca": "12 Ga (4 at 3.14, 4 at 3.17 and 4 at 3.23 Å) and 4 Zn at 3.49 Å", "Zn": "2 Zn at 2.42 and 2.45 Å, 8 Ga at 2.69 to 3.35 Å and 2 Ca at 3.49 Å", "Ga": "3 Ga (1 at 2.54, 1 at 2.55 and 1 at 2.65 Å), 3 Zn (1 at 2.69, 1 at 2.81 and 1 at 3.07 Å) and 3 Ca (1 at 3.14, 1 at 3.17 and 1 at 3.23 Å)"}, "lowest_mixture_of_other_formulas": [{"formula": "CaZnGa3", "space_group": "I-4m2", "share_of_atoms": 0.653, "formation_energy_eV_per_atom": -0.438, "structure_is_from": "Alexandria"}, {"formula": "Ga", "share_of_atoms": 0.179}, {"formula": "Ca4Zn51", "space_group": "R-3", "share_of_atoms": 0.167, "formation_energy_eV_per_atom": -0.196, "structure_is_from": "the Materials Project"}], "energy_above_that_mixture_meV_per_atom": 90}, "structure": {"cell": {"a": 9.643, "b": 6.541, "c": 4.679, "beta": 118.8}, "sites": [["Ca", "2a", 0, 0, 0], ["Zn", "4i", 0.4597, 0, 0.2081], ["Ga", "8j", 0.199, 0.1952, 0.693]], "relaxed_in": "r²SCAN", "before_relaxation": {"source": "a calculated one from the Alexandria database", "space_group": "C2/m", "cell": {"a": 9.653, "b": 6.635, "c": 4.802, "beta": 119.36}, "sites": [["Ca", "2a", 0, 0, 0], ["Zn", "4i", 0.4619, 0, 0.2099], ["Ga", "8j", 0.1977, 0.1965, 0.691]]}}, "notes_on_the_results": {"notes": ["No moments survive from a start with parallel spins."]}, "run_times": {"relaxation_and_ground_state": ["The learned potential PET-MAD, first guess at the structure, which DFT may not use (7 atoms): 12 s on 4 vCPUs (AMD EPYC).", "r²SCAN single point, 3 runs (7 atoms): from 19 s (75 k-points, spin-polarised) to 23 s (288 k-points, light settings) on 4 vCPUs (Intel Xeon), summing to 65 s.", "r²SCAN single point (7 atoms, 702 k-points): 17 s on 16 vCPUs (Intel Xeon).", "r²SCAN relaxation, 2 runs (7 atoms): 6 s (702 k-points, 4 steps) and 13 s (288 k-points, 5 steps) on 16 vCPUs.", "r²SCAN single point with band energies (7 atoms, 336 k-points, bands at 496 k-points): 11 s on 16 vCPUs (Intel Xeon).", "Together these used 18 vCPU-minutes."]}}